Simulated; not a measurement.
{"formula": "BaLa2O4", "space_group": "Pnma", "property": "point defect", "of": {"defect": "Y on Ba's site"}, "method": {"name": "HSE06 supercell at one k-point, with the atoms held where r²SCAN left them after a search in PBEsol, and corrected for its size", "program": "VASP 6.6.1, with our DFT code for the band gap and the permittivities, and pydefect 0.10.1 for the correction", "known_error": "Twenty donors' levels were 0.13 eV from measured ones on average, but the eight deeper than 0.1 eV were 0.3 off and the worst 1.2."}, "notes": ["Charges from +1 to −1 were calculated, in a supercell of 84 atoms whose images lie 10.7 Å apart. There, at one mean-value k-point, away from Γ, VASP relaxed nine defect structures with PBEsol, and then, with r²SCAN, the best at each charge that the defect held. A relaxation stops, often at its first step in the second functional, once it is predicted to gain under 4 meV more in the first or 8 meV in the second, and that gain is counted. One that runs out of steps may have up to 50 meV left. The size correction (after Kumagai and Oba) uses a static permittivity of 24 to 32 by axis.", "The remaining notes are on the crystal's structure and ground state.", "The gap in r²SCAN is typically 20 to 30% too narrow, by our tests."], "caution": "Some of these results are doubtful; see the notes after them.", "values": {"host_band_gap_eV": 4.55, "stable_charges": [1, 0], "further_charges_may_be_stable": true, "transition_levels": [{"charges": "+1/0", "above_valence_band_eV": 4.53, "below_conduction_band_eV": 0.01, "kind": "shallow donor"}]}, "structure": {"cell": {"a": 10.715, "b": 3.703, "c": 12.652}, "sites": [["Ba", "4c", 0.2508, 0.25, 0.1456], ["La", "4c", 0.0733, 0.25, 0.8851], ["La", "4c", 0.0844, 0.25, 0.3886], ["O", "4c", 0.0684, 0.25, 0.5778], ["O", "4c", 0.2852, 0.25, 0.8219], ["O", "4c", 0.3726, 0.25, 0.5164], ["O", "4c", 0.4915, 0.25, 0.2837]], "relaxed_in": "r²SCAN", "starting_structure": "a calculated one from the Materials Project"}, "ground_state": {"method": "r²SCAN", "program": "our DFT code", "energy_above_hull_meV_per_atom": 0, "magnetic_order": "none"}, "notes_on_the_results": {"notes": ["VASP then ran HSE06 on four of the defect's structures and on the perfect cell, with the atoms held. Those are the states that were stable in r²SCAN or might become so, and the hybrid hasn't tested any other charge. The valence-band top is the perfect cell's highest level, moved by r²SCAN's step from its k-point to the true top, and the gap of 4.5 eV is HSE06's by our DFT code.", "As the Fermi level rises through the gap, the defect's charge goes from +1 to 0. (+1/0) is shallow: no deeper state of its electron was found, and a hydrogen-like model with a calculated band mass of 0.84 free-electron masses binds it by roughly 0.015 eV. No negative state was found to be stable in the gap (but no starting structure put a second electron into the first one's distortion).", "Counting from the valence-band top, the study from r²SCAN's energies, in the same gap, has (+1/0) at 4.30 eV. That study's energy at a charge of 0 isn't plain r²SCAN's, whose self-interaction tends to spread a carrier. The trapped electron's energy is taken from its orbital, as calculated in the same structure without that carrier. Not all of that study's levels are settled.", "At a charge of +1, it has 5 O at 2.22 to 2.88 Å, where Ba had 8 O at 2.80 to 3.12 Å (of which 3 O are now 3.18 to 3.83 Å away), and lies 0.5 Å off the site.", "Much of the conduction-band bottom lies on La, whose 4f levels r²SCAN misplaces, so the defect's levels are less sure than usual. At a charge of −1 the extra electrons spread widely from each of the search's usual starting structures that settled in PBEsol, whose conduction band lies too low. So four distorted starting structures were relaxed again at a k-point where that band lies 0.54 eV higher. The lowest structure that kept those electrons localised was relaxed in r²SCAN at the usual k-point, and kept them there too.", "Places off the site weren't searched at a charge of +1, and so small an ion may lie lower at one. Only the nearest neighbours are listed, so longer bonds may be left out.", "A shallow level's depth isn't the hybrid's own, since the model takes its mass and permittivity from the study in r²SCAN. HSE06 often makes so wide a gap too narrow, by a few tenths of an eV or, in the widest, by over 2 eV, so levels may lie further from one edge or both than is given, and one just inside the true gap may be missed.", "The remaining notes are on the crystal's structure and ground state.", "Learned potentials relaxed some other structures of this formula and put them higher, and DFT didn't calculate them, so one may still be lower."]}, "run_times": {"this_property": ["Our DFT code, r²SCAN single point (28 atoms, 20 k-points): 31 s on 4 vCPUs (AMD EPYC).", "Our DFT code, HSE06 single point with band energies (28 atoms, 12 k-points, bands at 2 k-points): 4.3 min on 16 vCPUs (AMD EPYC).", "Our DFT code, r²SCAN single point with band energies (28 atoms, 48 k-points, bands at 4 k-points): 13 s on 16 vCPUs (AMD EPYC).", "Our DFT code, r²SCAN DFPT Γ-point phonons, permittivity and Born charges with their ground state (28 atoms, 20 k-points, further k-points of its own for the field's response): 88 s on 16 vCPUs (AMD EPYC).", "pydefect, finite-size charge corrections, 17 runs: 2 to 7 s each on 4 vCPUs, summing to 49 s.", "Its runs, timed or not, include those on the perfect crystal, and the semilocal search for the defect's structures."]}}